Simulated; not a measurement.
{"property": "migration barrier, by several methods", "host": "ZnTe", "host_structure": "zinc-blende", "defect": "interstitial Be", "charge": 2, "unpaired_electrons": 0, "definition": "The highest point of the lowest path that was found on which the guest can travel without end in at least one direction, counted from the defect's lowest form (a form is a relaxed local minimum), at a fixed charge and spin. As for diffusion in equilibrium, the path needn't pass through that form, though a guest that starts there has to get out of it first. The guest may take a host atom's site while that atom stays beside it (within 3.3 Å for the lowest form, unless the path has a lower one, and about 4.7 Å on the way, or 0.3 Å more in the larger cell). It leaves out the energy to form the defect, and any trapping at others. That path is r²SCAN's, for travel in all three dimensions. Only this charge was tried. It needn't be the stable one at a given Fermi level.", "in_every_method": "The structures are r²SCAN's, in fixed supercells on the host's r²SCAN lattice, and the other methods' values are at those. A method shares the doubts of those that it builds on. There is no zero-point, thermal or spin–orbit term, and the two functionals have no added dispersion term. The values are for supercells with no spin polarisation, and a state with opposite moments on two parts of the defect can be lower. A charged cell has a uniform background, and no correction, which would nearly cancel in a barrier.", "check_against_measurements": "Only the two functionals were set against measurements of anything like this defect. The search can miss a lower form or path, which no later method would mend, and a measured barrier can include trapping or be along a harder direction.", "methods": [{"method": "r²SCAN", "program": "dft", "how": "Plane-wave PAW DFT, on the host's r²SCAN lattice, with the supercell fixed and all atoms free. Forms were relaxed from many starts and joined by climbing-image elastic bands, in r²SCAN at 420 eV, in 64 sites with 2×2×2 k-points. The search then went on from its low forms and hops in 128 sites with one mean-value k-point. In all it took 76 relaxations and 66 bands in r²SCAN. r²SCAN's barrier is from single points on the deciding structures, at 520 eV with 2×2×2 k-points. Those runs were made earlier, and aren't among the times below.", "known_error": "It missed 10 loosely measured barriers of interstitials, most in nitrides, by 0.43 eV on average (at worst 1.15 too low).", "barrier_eV": 0.72}, {"method": "HSE06", "program": "dft", "how": "r²SCAN's value, plus the change from r²SCAN to HSE06 in self-consistent single points, in 64 sites at 520 eV with 2×2×2 k-points.", "known_error": "With its own structures it did about as well as r²SCAN on those.", "barrier_eV": 0.82}, {"method": "RPA+ on r²SCAN's orbitals", "program": "dft", "how": "r²SCAN's value, plus the change from r²SCAN to exact exchange with random-phase correlation and a local short-range correction, evaluated once on r²SCAN's orbitals. That is for the whole cell of 64 sites at 500 eV, without the cores' correlation, at the one k-point (½, ½, 0).", "known_error": "It wasn't checked on this sort of defect, and was no nearer than r²SCAN to other guests' measured barriers. Another k-point moved its change by up to 0.24 eV in a test with a small gap, and by 0.03 or less in four others.", "barrier_eV": 0.87, "each_run_with_its_scf": ["43.3 minutes on 32 vCPUs, with 29 GiB", "63.3 minutes on 32 vCPUs, with 30 GiB"]}, {"method": "RPA+ on HSE06's orbitals", "program": "dft", "how": "HSE06's value, plus the change from HSE06 to exact exchange with random-phase correlation and a local short-range correction, evaluated once on HSE06's orbitals. That is for the whole cell of 64 sites at 500 eV, without the cores' correlation, at the one k-point (½, ½, 0).", "known_error": "It wasn't checked on this sort of defect, and was no nearer than r²SCAN to other guests' measured barriers. Other k-points moved its change by up to 0.05 eV in five hops in Si and Ge.", "barrier_eV": 0.86, "each_run_with_its_scf": ["68.2 minutes on 32 vCPUs, with 38 GiB", "84.2 minutes on 32 vCPUs, with 38 GiB"]}, {"method": "CCSD(T) embedded in RPA+", "program": "dft", "how": "The value in RPA+ on HSE06's orbitals, plus the change when coupled cluster with singles, doubles and perturbative triples replaces it for a region around the defect, in the same cell and at the same k-point. It keeps about 8 to 11 virtual natural orbitals for each occupied one, with an MP2 correction for more. The rest of the crystal stays in RPA+.", "known_error": "It wasn't checked on this sort of defect, and was no nearer than r²SCAN to other guests' measured barriers. A larger region or more virtual orbitals moved it by up to 0.03 eV in five simple closed-shell hops.", "why_null": "It wasn't run, since a region of whole shells, with all the nearest neighbours of the atoms that change, would have over about 48 occupied orbitals, the limit that was set for these machines' memory.", "barrier_eV": null}], "structures": {"about": "r²SCAN's places in the smaller cell, in Å, of the atoms near the change, at the minimum and then at the saddle, where like atoms are paired by nearness. The saddle needn't lie beside the minimum, so the arrows needn't show a single hop, and an atom's periodic image may be nearer to the guest than the place that is shown.", "unit_cell_ang": [[6.114, 0.0, 0.0], [0.0, 6.114, 0.0], [0.0, 0.0, 6.114]], "supercell_ang": [[0.0, 0.0, 12.228], [12.228, 0.0, 0.0], [0.0, 12.228, 0.0]], "atoms": ["Be 0.00 0.00 0.00 → 0.85 -1.34 -0.85", "Zn 0.00 3.19 0.00 → -0.23 0.42 0.24", "Te -1.45 -1.38 -1.45 → -1.48 -1.44 -1.48", "Te 1.45 -1.38 1.45 → 1.48 -1.44 1.48", "Te -1.47 1.49 1.46 → -1.71 1.78 1.71", "Te 1.47 1.49 -1.46 → 1.51 1.44 -1.50", "Te -1.55 4.68 -1.56 → -1.50 4.64 -1.53", "Te 1.55 4.69 1.56 → 1.53 4.64 1.51", "Zn 0.00 -2.95 -3.01 → 0.06 -3.02 -3.16", "Zn 3.01 -2.95 0.00 → 3.17 -3.02 -0.05", "Zn 0.00 6.30 0.00 → 0.00 6.17 0.00", "Zn 3.14 3.10 0.01 → 3.07 3.09 0.01", "Zn 0.00 3.10 3.14 → 0.02 3.23 3.13", "Zn -3.14 3.10 -0.01 → -3.13 3.23 -0.02", "Zn 0.00 3.09 -3.14 → -0.01 3.09 -3.06", "Te 1.55 -4.51 -1.54 → 1.53 -4.49 -1.53"]}, "run_times": ["r²SCAN single point, in the DFT code, 2 runs (65 atoms): 36 to 37 s each on 16 vCPUs (AMD EPYC).", "HSE06 single point, in the DFT code, 2 runs (65 atoms): 236 to 242 s each on 16 vCPUs (AMD EPYC).", "RPA+ single point on r²SCAN's orbitals, in the DFT code, 2 runs (65 atoms): 2,597 to 3,797 s each on 32 vCPUs (AMD EPYC, Intel Xeon).", "RPA+ single point on HSE06's orbitals, in the DFT code, 2 runs (65 atoms): 4,096 to 5,052 s each on 32 vCPUs (Intel Xeon)."]}